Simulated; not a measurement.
{"material": "amorphous Al₂Ba₂O₅ on Ge", "family": "amorphous insulators on silicon, germanium and other cubic channels", "design": {"channel": "Ge", "host": "Ba", "guest": "Al", "share": 0.5, "nitrogen": 0}, "what": "one periodic stack of amorphous Al₂Ba₂O₅ and Ge(001), with two interfaces", "formula": "Al28Ba28Ge88O86", "method": "A stack is periodic, with two abrupt interfaces on Ge(001), and has no native oxide, interlayer, hydrogen or fixed charge. The insulator has just enough extra anions to take the electrons of the faces' cut bonds. The insulator was melted and quenched between the faces by the learned potential PET-MAD, with every mass set to 25 u, under restraints that keep the channel whole, its back bonds free of anions, the anions apart and the film unpolarised. Then r²SCAN relaxed it for up to about eight steps at one k-point, with the channel's inner planes held, and lined up the two sides by the potentials at their atoms. The insulator's edges are medians over 6 cells of the glass alone, which PET-MAD quenched and r²SCAN relaxed. They are from PBE0 with 1/ε∞ of exact exchange, in one snapshot of PET-MAD's zero-point and 300 K vibrations. The channel's edges are HSE06's at r²SCAN's lattice, with the valence edge raised as spin–orbit coupling raises r²SCAN's. The code is our DFT code, but for the channel's lattice and spin–orbit shift and the glass's ε∞, which are VASP's.", "check_against_measurements": {"summary": "This method failed its check, against internal photoemission from one group on 12 channels and photoemission from seven groups on silicon. Between channels, a change in the insulator's conduction edge over the channel's valence edge was 0.68 eV off (root mean square), where 0.5 was allowed and predicting no change gives 0.70. A change of insulator was 0.69 eV off for electrons, against 0.64, and 0.87 for holes, against 0.92. Without silica, both were about twice as far off as predicting no change. Against internal photoemission, the conduction edges of insulators other than silica lay 0.5 eV too low on silicon, on average, and 0.5 eV too high on germanium. Barriers for holes were 0.7 eV too high on average, and Al₂O₃'s and HfO₂'s on silicon 0.9 to 2.3 eV too high. Nine of the alloy channels weren't compared, SiGe among them. The channel's gap, which the barrier for electrons subtracts, is unchecked, as are the density, the permittivity and the bonds.", "properties": {}}, "caveats": ["The potential feels no long-range field, and it sets where the ions near the interface end up, and so the interface's dipole. Melting eight pairs again in r²SCAN moved their mean barriers by up to 0.7 eV, and the standard errors leave that out.", "A stack has a gap if r²SCAN gives it over 0.3 eV at its one k-point. The others are averaged in, and the mean is unsound if they are the majority.", "By our own rule, a cell is partly crystallised if its cations' strongest Bragg peak is over half a perfect crystal's. Glassy ones have 0.15 to 0.4 of it, and some lie between.", "The hybrid's gaps of these glasses can miss those of real films by about 2 eV either way. Silica's is 9.9 eV against a measured 8.9 (Afanas'ev and Stesmans, 2000)."], "against_photoemission": "This very pair wasn't compared. In the check's Al₂O₃ on Ge, the insulator's conduction edge over the channel's valence edge is 0.58 eV above one group's measured value, and the barrier for holes is 0.48 eV above what follows from that group's gap of the insulator. This design may miss by another amount.", "this_stack": {"electron_barrier_ev": 2.804, "hole_barrier_ev": 2.132, "r2scan_gap_at_one_k_point_ev": 0.785}, "mean_of_all_stacks": {"electron_barrier_ev": 2.662, "hole_barrier_ev": 2.274, "percent_with_a_gap": 70.0}, "partly_crystallised": false, "strongest_bragg_peak_of_the_cations": 0.166, "mean_atom_of_the_channel_faces": {"bonds_to_insulator_anions": 2.0, "bonds_to_insulator_cations": 0.062, "bonds_along_the_face": 0.0, "share_with_under_four_bonds": 0.0}, "largest_force_left_ev_angstrom": 0.227, "quench_ps": 13.8, "structure_from_learned_potential": {"lattice_angstrom": [[11.361, 0.0, 0.0], [0.0, 11.361, 0.0], [0.0, 0.0, 34.897]], "sites_fractional": [["Ge", 0.998, 0.9818, 0.4128], ["Ge", 0.2715, 0.2999, 0.409], ["Ge", 0.0292, 0.5182, 0.4131], ["Ge", 0.2456, 0.7253, 0.4131], ["Ge", 0.4941, 0.0127, 0.407], ["Ge", 0.7228, 0.2236, 0.4114], ["Ge", 0.4935, 0.4831, 0.3942], ["Ge", 0.7716, 0.7908, 0.4069], ["Ge", 0.1257, 0.3889, 0.3658], ["Ge", 0.3625, 0.135, 0.3689], ["Ge", 0.1286, 0.8669, 0.3711], ["Ge", 0.3721, 0.6296, 0.3639], ["Ge", 0.6312, 0.3586, 0.363], ["Ge", 0.8805, 0.1213, 0.3719], ["Ge", 0.6239, 0.8856, 0.3658], ["Ge", 0.8786, 0.6274, 0.3732], ["Ge", 0.9997, 0.2514, 0.3287], ["Ge", 0.2462, 0.9984, 0.3285], ["Ge", 0.0009, 0.7474, 0.3282], ["Ge", 0.2509, 0.5038, 0.3239], ["Ge", 0.4953, 0.2427, 0.3248], ["Ge", 0.7539, 0.0073, 0.3264], ["Ge", 0.5024, 0.754, 0.3261], ["Ge", 0.7555, 0.5015, 0.3282], ["Ge", 0.125, 0.125, 0.2849], ["Ge", 0.375, 0.375, 0.2849], ["Ge", 0.125, 0.625, 0.2849], ["Ge", 0.375, 0.875, 0.2849], ["Ge", 0.625, 0.125, 0.2849], ["Ge", 0.875, 0.375, 0.2849], ["Ge", 0.625, 0.625, 0.2849], ["Ge", 0.875, 0.875, 0.2849], ["Ge", 0.0, 0.0, 0.2442], ["Ge", 0.25, 0.25, 0.2442], ["Ge", 0.0, 0.5, 0.2442], ["Ge", 0.25, 0.75, 0.2442], ["Ge", 0.5, 0.0, 0.2442], ["Ge", 0.75, 0.25, 0.2442], ["Ge", 0.5, 0.5, 0.2442], ["Ge", 0.75, 0.75, 0.2442], ["Ge", 0.125, 0.375, 0.2035], ["Ge", 0.375, 0.125, 0.2035], ["Ge", 0.125, 0.875, 0.2035], ["Ge", 0.375, 0.625, 0.2035], ["Ge", 0.625, 0.375, 0.2035], ["Ge", 0.875, 0.125, 0.2035], ["Ge", 0.625, 0.875, 0.2035], ["Ge", 0.875, 0.625, 0.2035], ["Ge", 0.0, 0.25, 0.1628], ["Ge", 0.25, 0.0, 0.1628], ["Ge", 0.0, 0.75, 0.1628], ["Ge", 0.25, 0.5, 0.1628], ["Ge", 0.5, 0.25, 0.1628], ["Ge", 0.75, 0.0, 0.1628], ["Ge", 0.5, 0.75, 0.1628], ["Ge", 0.75, 0.5, 0.1628], ["Ge", 0.125, 0.125, 0.1221], ["Ge", 0.375, 0.375, 0.1221], ["Ge", 0.125, 0.625, 0.1221], ["Ge", 0.375, 0.875, 0.1221], ["Ge", 0.625, 0.125, 0.1221], ["Ge", 0.875, 0.375, 0.1221], ["Ge", 0.625, 0.625, 0.1221], ["Ge", 0.875, 0.875, 0.1221], ["Ge", 0.9996, 0.0052, 0.0797], ["Ge", 0.2533, 0.2463, 0.0832], ["Ge", 0.9998, 0.5019, 0.0818], ["Ge", 0.2508, 0.7542, 0.08], ["Ge", 0.5017, 0.997, 0.0792], ["Ge", 0.7514, 0.2489, 0.0799], ["Ge", 0.5043, 0.4993, 0.0826], ["Ge", 0.7501, 0.7505, 0.0802], ["Ge", 0.1309, 0.3763, 0.0457], ["Ge", 0.3781, 0.1292, 0.0408], ["Ge", 0.1423, 0.8969, 0.0393], ["Ge", 0.3846, 0.6277, 0.043], ["Ge", 0.6351, 0.3844, 0.0411], ["Ge", 0.8705, 0.1252, 0.0364], ["Ge", 0.6246, 0.8699, 0.0369], ["Ge", 0.8856, 0.6321, 0.0402], ["Ge", 0.0167, 0.253, 0.0031], ["Ge", 0.2416, 0.0441, 0.9933], ["Ge", 0.0047, 0.7783, 0.0044], ["Ge", 0.2768, 0.4807, 0.0076], ["Ge", 0.493, 0.2714, 0.0044], ["Ge", 0.7668, 0.9721, 0.9951], ["Ge", 0.5188, 0.7195, 0.9971], ["Ge", 0.7483, 0.5226, 0.999], ["O", 0.5739, 0.0663, 0.6886], ["Al", 0.6618, 0.6128, 0.463], ["O", 0.0752, 0.7483, 0.9605], ["O", 0.6783, 0.7673, 0.4482], ["Ba", 0.9214, 0.7375, 0.7826], ["O", 0.7311, 0.2477, 0.4619], ["Ba", 0.7672, 0.1548, 0.7323], ["Al", 0.1991, 0.8322, 0.7842], ["Al", 0.9629, 0.5757, 0.6946], ["O", 0.2484, 0.973, 0.803], ["O", 0.4049, 0.1292, 0.8429], ["O", 0.6149, 0.2663, 0.6403], ["O", 0.0197, 0.2476, 0.5105], ["O", 0.0666, 0.029, 0.4533], ["Al", 0.4057, 0.7278, 0.9049], ["O", 0.3973, 0.9942, 0.6319], ["Al", 0.9134, 0.3512, 0.6473], ["O", 0.2955, 0.0498, 0.9467], ["O", 0.9738, 0.9876, 0.8798], ["Al", 0.1062, 0.5661, 0.5454], ["Ba", 0.0925, 0.2431, 0.5805], ["O", 0.391, 0.3981, 0.4234], ["O", 0.5017, 0.3429, 0.8034], ["O", 0.9872, 0.6557, 0.5327], ["Ba", 0.8554, 0.6243, 0.608], ["Ba", 0.23, 0.289, 0.9272], ["Ba", 0.5842, 0.8246, 0.8351], ["Ba", 0.1991, 0.9047, 0.8763], ["Al", 0.123, 0.4991, 0.6311], ["O", 0.1316, 0.7479, 0.8202], ["O", 0.3435, 0.364, 0.8713], ["Ba", 0.8294, 0.3757, 0.5137], ["Al", 0.3113, 0.1252, 0.6297], ["O", 0.601, 0.861, 0.643], ["Ba", 0.538, 0.4515, 0.9196], ["Al", 0.6225, 0.1398, 0.4793], ["O", 0.8809, 0.9611, 0.7151], ["O", 0.3783, 0.3744, 0.9865], ["O", 0.2143, 0.5181, 0.9636], ["O", 0.7884, 0.8043, 0.5192], ["Ba", 0.6795, 0.4851, 0.7112], ["O", 0.3938, 0.7152, 0.6197], ["O", 0.5743, 0.6297, 0.6691], ["Al", 0.1483, 0.631, 0.9372], ["O", 0.7562, 0.5659, 0.5482], ["O", 0.8527, 0.2164, 0.6645], ["Al", 0.9988, 0.983, 0.7461], ["O", 0.0798, 0.3632, 0.7925], ["O", 0.6243, 0.7118, 0.5866], ["O", 0.9095, 0.5334, 0.8075], ["Ba", 0.3529, 0.5395, 0.4897], ["Ba", 0.0951, 0.1608, 0.8109], ["Al", 0.4019, 0.8605, 0.4843], ["Al", 0.6019, 0.6072, 0.5505], ["O", 0.0255, 0.5581, 0.9172], ["O", 0.9478, 0.9837, 0.7942], ["Ba", 0.8467, 0.161, 0.9107], ["O", 0.152, 0.4533, 0.5138], ["O", 0.353, 0.178, 0.7644], ["Al", 0.9308, 0.4399, 0.9285], ["O", 0.1047, 0.8682, 0.7456], ["Ba", 0.7528, 0.3428, 0.8295], ["O", 0.2152, 0.2878, 0.456], ["Al", 0.5261, 0.2109, 0.6783], ["O", 0.8643, 0.4815, 0.6678], ["O", 0.9945, 0.421, 0.4505], ["O", 0.3218, 0.7559, 0.7656], ["O", 0.535, 0.8281, 0.507], ["O", 0.7558, 0.0883, 0.597], ["O", 0.0721, 0.1178, 0.7399], ["Ba", 0.5921, 0.9559, 0.5727], ["O", 0.1484, 0.6109, 0.4316], ["O", 0.0296, 0.5022, 0.7323], ["O", 0.8756, 0.8878, 0.4293], ["O", 0.5511, 0.2292, 0.9614], ["O", 0.5717, 0.5869, 0.5018], ["O", 0.8409, 0.3326, 0.6019], ["Al", 0.3462, 0.594, 0.592], ["O", 0.1212, 0.1473, 0.9854], ["O", 0.0504, 0.5016, 0.5873], ["O", 0.5785, 0.2784, 0.8778], ["O", 0.442, 0.8619, 0.7047], ["Al", 0.9572, 0.4344, 0.7712], ["O", 0.6943, 0.012, 0.4933], ["O", 0.5971, 0.1229, 0.4263], ["Ba", 0.4052, 0.5618, 0.805], ["O", 0.481, 0.9558, 0.7815], ["Ba", 0.4923, 0.3069, 0.5788], ["O", 0.8082, 0.5839, 0.4737], ["Al", 0.8756, 0.9866, 0.8385], ["O", 0.4931, 0.6332, 0.8769], ["Al", 0.4425, 0.3081, 0.7571], ["Al", 0.3795, 0.0609, 0.7982], ["Al", 0.0937, 0.3482, 0.4819], ["Al", 0.5471, 0.7198, 0.6297], ["O", 0.3767, 0.2151, 0.6655], ["Al", 0.4535, 0.2782, 0.8475], ["Ba", 0.2608, 0.0224, 0.7111], ["O", 0.7991, 0.4816, 0.9533], ["Ba", 0.2976, 0.1248, 0.5037], ["Ba", 0.2244, 0.8748, 0.5824], ["O", 0.63, 0.6151, 0.9823], ["O", 0.5245, 0.193, 0.5126], ["Ba", 0.8773, 0.8022, 0.9107], ["O", 0.8021, 0.1218, 0.8422], ["O", 0.4209, 0.8686, 0.8854], ["O", 0.3311, 0.7496, 0.4551], ["O", 0.0716, 0.6156, 0.6605], ["Al", 0.753, 0.2166, 0.623], ["O", 0.3149, 0.9179, 0.5203], ["O", 0.1709, 0.087, 0.6467], ["Ba", 0.3402, 0.6287, 0.6913], ["O", 0.5889, 0.5532, 0.4252], ["Ba", 0.0963, 0.5236, 0.8446], ["O", 0.9055, 0.3651, 0.8865], ["O", 0.2413, 0.6374, 0.5571], ["O", 0.8334, 0.3496, 0.759], ["O", 0.3649, 0.4368, 0.7434], ["O", 0.0484, 0.0125, 0.5734], ["O", 0.9941, 0.3254, 0.9586], ["Ba", 0.5135, 0.0621, 0.9121], ["Al", 0.4996, 0.9503, 0.6665], ["O", 0.3133, 0.1787, 0.5823], ["O", 0.0678, 0.3626, 0.6494], ["Ba", 0.7033, 0.8182, 0.7086], ["Ba", 0.933, 0.011, 0.5138], ["O", 0.7249, 0.9913, 0.9477], ["O", 0.4469, 0.7406, 0.9545], ["O", 0.5639, 0.7249, 0.7671], ["O", 0.4308, 0.979, 0.4515], ["Ba", 0.1711, 0.3215, 0.7168], ["Al", 0.6756, 0.8598, 0.4905], ["Ba", 0.9568, 0.0156, 0.6402], ["O", 0.2766, 0.5024, 0.6265], ["Al", 0.4547, 0.8275, 0.754], ["O", 0.2511, 0.689, 0.9054], ["O", 0.4708, 0.5309, 0.5681], ["O", 0.5552, 0.2855, 0.7223], ["Al", 0.8443, 0.661, 0.5158], ["O", 0.8575, 0.6715, 0.7129], ["O", 0.8854, 0.867, 0.986], ["O", 0.8003, 0.8517, 0.8451]]}, "structure_after_r2scan": {"lattice_angstrom": [[11.361, 0.0, 0.0], [0.0, 11.361, 0.0], [0.0, 0.0, 34.897]], "sites_fractional": [["Ge", 0.9905, 0.9792, 0.4084], ["Ge", 0.2619, 0.2955, 0.4086], ["Ge", 0.023, 0.514, 0.4111], ["Ge", 0.2382, 0.7228, 0.4099], ["Ge", 0.491, 0.0138, 0.4039], ["Ge", 0.7189, 0.2213, 0.4085], ["Ge", 0.4862, 0.4776, 0.394], ["Ge", 0.7647, 0.7857, 0.4054], ["Ge", 0.1214, 0.3863, 0.3647], ["Ge", 0.3586, 0.135, 0.3677], ["Ge", 0.1243, 0.866, 0.3688], ["Ge", 0.37, 0.6265, 0.3634], ["Ge", 0.6253, 0.3581, 0.362], ["Ge", 0.8749, 0.1202, 0.3699], ["Ge", 0.62, 0.883, 0.3648], ["Ge", 0.8719, 0.6238, 0.3729], ["Ge", 0.9974, 0.2493, 0.3272], ["Ge", 0.2451, 0.9969, 0.327], ["Ge", 0.9973, 0.7436, 0.3273], ["Ge", 0.2491, 0.501, 0.3233], ["Ge", 0.4927, 0.241, 0.3238], ["Ge", 0.7505, 0.0046, 0.3252], ["Ge", 0.4998, 0.7511, 0.3251], ["Ge", 0.7523, 0.499, 0.3274], ["Ge", 0.125, 0.125, 0.2849], ["Ge", 0.375, 0.375, 0.2849], ["Ge", 0.125, 0.625, 0.2849], ["Ge", 0.375, 0.875, 0.2849], ["Ge", 0.625, 0.125, 0.2849], ["Ge", 0.875, 0.375, 0.2849], ["Ge", 0.625, 0.625, 0.2849], ["Ge", 0.875, 0.875, 0.2849], ["Ge", 0.0, 0.0, 0.2442], ["Ge", 0.25, 0.25, 0.2442], ["Ge", 0.0, 0.5, 0.2442], ["Ge", 0.25, 0.75, 0.2442], ["Ge", 0.5, 0.0, 0.2442], ["Ge", 0.75, 0.25, 0.2442], ["Ge", 0.5, 0.5, 0.2442], ["Ge", 0.75, 0.75, 0.2442], ["Ge", 0.125, 0.375, 0.2035], ["Ge", 0.375, 0.125, 0.2035], ["Ge", 0.125, 0.875, 0.2035], ["Ge", 0.375, 0.625, 0.2035], ["Ge", 0.625, 0.375, 0.2035], ["Ge", 0.875, 0.125, 0.2035], ["Ge", 0.625, 0.875, 0.2035], ["Ge", 0.875, 0.625, 0.2035], ["Ge", 0.0, 0.25, 0.1628], ["Ge", 0.25, 0.0, 0.1628], ["Ge", 0.0, 0.75, 0.1628], ["Ge", 0.25, 0.5, 0.1628], ["Ge", 0.5, 0.25, 0.1628], ["Ge", 0.75, 0.0, 0.1628], ["Ge", 0.5, 0.75, 0.1628], ["Ge", 0.75, 0.5, 0.1628], ["Ge", 0.125, 0.125, 0.1221], ["Ge", 0.375, 0.375, 0.1221], ["Ge", 0.125, 0.625, 0.1221], ["Ge", 0.375, 0.875, 0.1221], ["Ge", 0.625, 0.125, 0.1221], ["Ge", 0.875, 0.375, 0.1221], ["Ge", 0.625, 0.625, 0.1221], ["Ge", 0.875, 0.875, 0.1221], ["Ge", 0.0015, 0.0034, 0.0797], ["Ge", 0.2537, 0.2452, 0.0834], ["Ge", 0.0019, 0.4999, 0.0822], ["Ge", 0.2507, 0.754, 0.0804], ["Ge", 0.5014, 0.9968, 0.0796], ["Ge", 0.7531, 0.2469, 0.0802], ["Ge", 0.5042, 0.4984, 0.0827], ["Ge", 0.75, 0.7495, 0.0807], ["Ge", 0.1323, 0.3741, 0.045], ["Ge", 0.3769, 0.1275, 0.0403], ["Ge", 0.1403, 0.8924, 0.0381], ["Ge", 0.3813, 0.6258, 0.043], ["Ge", 0.6344, 0.3806, 0.0414], ["Ge", 0.8722, 0.122, 0.0362], ["Ge", 0.6223, 0.8672, 0.0372], ["Ge", 0.8877, 0.6317, 0.0411], ["Ge", 0.0212, 0.2469, 0.003], ["Ge", 0.241, 0.0391, 0.9926], ["Ge", 0.0009, 0.7761, 0.0029], ["Ge", 0.2769, 0.4787, 0.0068], ["Ge", 0.4933, 0.2687, 0.0039], ["Ge", 0.7665, 0.9661, 0.996], ["Ge", 0.5168, 0.7148, 0.9974], ["Ge", 0.749, 0.523, 0.0018], ["O", 0.5522, 0.0436, 0.6902], ["Al", 0.6504, 0.6084, 0.463], ["O", 0.0688, 0.7354, 0.9594], ["O", 0.671, 0.7611, 0.4465], ["Ba", 0.9057, 0.7152, 0.7821], ["O", 0.7344, 0.2424, 0.4584], ["Ba", 0.7386, 0.1314, 0.7353], ["Al", 0.1775, 0.8129, 0.7867], ["Al", 0.9569, 0.5567, 0.6944], ["O", 0.2312, 0.9511, 0.805], ["O", 0.3777, 0.1137, 0.8434], ["O", 0.6033, 0.2521, 0.646], ["O", 0.0048, 0.2368, 0.5088], ["O", 0.0602, 0.0277, 0.4482], ["Al", 0.4013, 0.7115, 0.9048], ["O", 0.3912, 0.9722, 0.6294], ["Al", 0.9071, 0.3245, 0.6469], ["O", 0.2944, 0.0352, 0.9461], ["O", 0.9701, 0.9711, 0.8785], ["Al", 0.087, 0.5512, 0.5478], ["Ba", 0.0666, 0.2002, 0.5789], ["O", 0.3807, 0.3941, 0.422], ["O", 0.4729, 0.3258, 0.8032], ["O", 0.9652, 0.6382, 0.5359], ["Ba", 0.835, 0.6062, 0.6108], ["Ba", 0.2479, 0.2859, 0.9279], ["Ba", 0.5772, 0.804, 0.8342], ["Ba", 0.2012, 0.8979, 0.88], ["Al", 0.1204, 0.461, 0.6315], ["O", 0.1095, 0.724, 0.8211], ["O", 0.2798, 0.3453, 0.8606], ["Ba", 0.8111, 0.3555, 0.5174], ["Al", 0.2953, 0.0955, 0.6286], ["O", 0.5847, 0.8353, 0.6457], ["Ba", 0.5623, 0.4504, 0.9233], ["Al", 0.6309, 0.1316, 0.4771], ["O", 0.856, 0.9464, 0.7191], ["O", 0.3849, 0.3788, 0.9865], ["O", 0.2104, 0.508, 0.9628], ["O", 0.7686, 0.7884, 0.5188], ["Ba", 0.6657, 0.4432, 0.7052], ["O", 0.3748, 0.6937, 0.6206], ["O", 0.5615, 0.596, 0.6654], ["Al", 0.1419, 0.6179, 0.9359], ["O", 0.7339, 0.548, 0.5495], ["O", 0.8389, 0.1998, 0.6686], ["Al", 0.9731, 0.9734, 0.75], ["O", 0.0315, 0.3366, 0.7938], ["O", 0.6019, 0.7004, 0.5857], ["O", 0.8729, 0.5176, 0.8126], ["Ba", 0.3351, 0.5401, 0.49], ["Ba", 0.0901, 0.1444, 0.8141], ["Al", 0.3852, 0.8653, 0.4803], ["Al", 0.5829, 0.5962, 0.5498], ["O", 0.0184, 0.5434, 0.9159], ["O", 0.9137, 0.9927, 0.7966], ["Ba", 0.8714, 0.1347, 0.9179], ["O", 0.1347, 0.4456, 0.5137], ["O", 0.3259, 0.158, 0.7656], ["Al", 0.9217, 0.4274, 0.9295], ["O", 0.0765, 0.8555, 0.7507], ["Ba", 0.7192, 0.3104, 0.8349], ["O", 0.2067, 0.2822, 0.4557], ["Al", 0.5049, 0.1866, 0.6801], ["O", 0.8658, 0.4578, 0.667], ["O", 0.9899, 0.4141, 0.4474], ["O", 0.299, 0.7397, 0.7657], ["O", 0.5191, 0.8467, 0.5038], ["O", 0.7412, 0.0586, 0.6066], ["O", 0.0538, 0.1022, 0.7412], ["Ba", 0.5841, 0.9399, 0.5753], ["O", 0.1407, 0.6094, 0.4282], ["O", 0.9812, 0.497, 0.7393], ["O", 0.8749, 0.8781, 0.4253], ["O", 0.5434, 0.2258, 0.9599], ["O", 0.5535, 0.6031, 0.5009], ["O", 0.8278, 0.3023, 0.6031], ["Al", 0.3278, 0.5801, 0.5904], ["O", 0.1215, 0.1415, 0.9825], ["O", 0.0362, 0.4891, 0.5909], ["O", 0.521, 0.2826, 0.8802], ["O", 0.4184, 0.84, 0.7047], ["Al", 0.9104, 0.4176, 0.7761], ["O", 0.7053, 0.0021, 0.4872], ["O", 0.5962, 0.1196, 0.4238], ["Ba", 0.3881, 0.5476, 0.8055], ["O", 0.4625, 0.9386, 0.7817], ["Ba", 0.4484, 0.3118, 0.5945], ["O", 0.7926, 0.5693, 0.4752], ["Al", 0.8549, 0.9716, 0.8425], ["O", 0.4848, 0.6113, 0.8774], ["Al", 0.4125, 0.2897, 0.7577], ["Al", 0.3597, 0.0411, 0.7991], ["Al", 0.0805, 0.339, 0.4813], ["Al", 0.529, 0.698, 0.6298], ["O", 0.3627, 0.1953, 0.661], ["Al", 0.4087, 0.2685, 0.8459], ["Ba", 0.2349, 0.0015, 0.7126], ["O", 0.7981, 0.4819, 0.9557], ["Ba", 0.3157, 0.1319, 0.5046], ["Ba", 0.2137, 0.8655, 0.5792], ["O", 0.6359, 0.6186, 0.984], ["O", 0.5362, 0.1837, 0.5112], ["Ba", 0.8778, 0.7697, 0.9083], ["O", 0.7598, 0.0882, 0.856], ["O", 0.4224, 0.8519, 0.8852], ["O", 0.3229, 0.748, 0.4517], ["O", 0.0941, 0.5609, 0.6696], ["Al", 0.7378, 0.1943, 0.6278], ["O", 0.2877, 0.9195, 0.5137], ["O", 0.1595, 0.0448, 0.6452], ["Ba", 0.3258, 0.6031, 0.6924], ["O", 0.5827, 0.5392, 0.4261], ["Ba", 0.0797, 0.4989, 0.8433], ["O", 0.8713, 0.3471, 0.8911], ["O", 0.2209, 0.6285, 0.5573], ["O", 0.7872, 0.3347, 0.7627], ["O", 0.331, 0.4162, 0.7443], ["O", 0.0227, 0.9799, 0.5736], ["O", 0.994, 0.3189, 0.9588], ["Ba", 0.5237, 0.0589, 0.9079], ["Al", 0.4814, 0.9266, 0.6673], ["O", 0.2929, 0.1529, 0.5815], ["O", 0.0617, 0.323, 0.6469], ["Ba", 0.6885, 0.7903, 0.7091], ["Ba", 0.9379, 0.9716, 0.5086], ["O", 0.7167, 0.9943, 0.9502], ["O", 0.4451, 0.7182, 0.954], ["O", 0.5418, 0.706, 0.7669], ["O", 0.4164, 0.9791, 0.4459], ["Ba", 0.1313, 0.314, 0.7229], ["Al", 0.6638, 0.8543, 0.4891], ["Ba", 0.9346, 0.9874, 0.6444], ["O", 0.2722, 0.4664, 0.6203], ["Al", 0.4332, 0.8099, 0.7544], ["O", 0.2454, 0.6792, 0.905], ["O", 0.4499, 0.5206, 0.5643], ["O", 0.524, 0.2649, 0.7232], ["Al", 0.8237, 0.6442, 0.518], ["O", 0.8619, 0.6749, 0.6971], ["O", 0.8846, 0.8645, 0.9824], ["O", 0.7945, 0.8278, 0.8457]]}, "definitions": "The barrier for holes is the channel's valence edge less the insulator's, and that for electrons is the insulator's conduction edge less the channel's. By our own rule, the glass's valence edge passes over one filled level for every 20 anions, which in oxides usually puts it 0.2 to 0.7 eV under the highest, and with nitrogen can put it further. Its conduction edge passes over up to as many empty levels that are spread over fewer than ten atoms.", "run_times": ["r²SCAN and HSE06 on the channel's crystal in our DFT code (8 atoms): 44 s on 16 vCPUs (Intel Xeon).", "melt, quench and vibrations of the glass with PET-MAD, 6 runs (108 atoms): 2,791 to 3,076 s each on 4 vCPUs (AMD EPYC).", "r²SCAN relaxation of the glass in our DFT code, 6 runs (108 atoms): 156 to 1,293 s each on 16 vCPUs (AMD EPYC, Intel Xeon).", "levels of the glass in our DFT code, once with HSE06 and twice with dielectric-dependent PBE0, 6 runs (108 atoms): 213 to 535 s each on 16 vCPUs (AMD EPYC, Intel Xeon).", "melt and quench of the insulator on the channel with PET-MAD, 10 runs (230 atoms): 974 to 2,464 s each on 16 vCPUs (AMD EPYC).", "r²SCAN relaxation of the stack in our DFT code, 10 runs (230 atoms): 240 to 545 s each on 16 vCPUs (AMD EPYC, Intel Xeon)."]}